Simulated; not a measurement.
{"formula": "Tl3Mg2PaSe6", "space_group": "C2/m", "property": "relaxed structure and formation energy", "method": {"name": "r²SCAN+rVV10", "program": "dft", "known_error": "On compounds of Pa to Cm in our tests, with or without rVV10, it missed over 50 measured formation enthalpies by 0.07 to 0.08 eV per atom and 147 volumes by 2.2% on average. Its competing phases and elements may have used any of our builds. Put on one zero, their energies agreed within 0.13 meV per atom in nine of ten, but about one magnetic run in fifty ended in another state."}, "notes": ["A learned potential took the relaxation's first steps, and DFT finished it. No distortion of lower symmetry was looked for, except any that an order of spins or orbitals brings, so the crystal may be unstable against one.", "The values with spin–orbit coupling rest on a further run, with no atom moved. All the others leave it out. With Pa to Cm we haven't tested the coupling's effect on the formation energy against measurement, and it can differ much between functionals and between programs.", "The hull is built from a list of measured and predicted phases of these elements, in the same method. Most of those were relaxed by a learned potential and then loosely by DFT, which in a few left the potential's cell as it was.", "In our tests the cohesive energies of Th to Cm missed by up to 1 eV per atom.", "Without spin–orbit coupling, which lowers free atoms of Tl, Pb, Bi and Po, the cohesive energy is too high.", "A label such as Tl1 counts that element's sites, in the structure's order.", "Our list of phases has no other structure of this formula, so none was compared.", "Few compounds of Pa have been made, so a missing competing phase is likelier than usual.", "Protactinium has no stable isotope, so this crystal is radioactive.", "The gap in r²SCAN+rVV10 is typically 20 to 30% too narrow, by our tests.", "With spin–orbit coupling a gap in r²SCAN+rVV10 is usually too narrow, so it needn't be nearer the real one than the gap without."], "structure": {"cell": {"a": 6.915, "b": 11.98, "c": 8.069, "beta": 106.55}, "sites": [["Tl", "2a", 0, 0, 0], ["Tl", "4g", 0, 0.3334, 0], ["Mg", "4h", 0, 0.1667, 0.5], ["Pa", "2d", 0, 0.5, 0.5], ["Se", "4i", 0.2331, 0, 0.7004], ["Se", "8j", 0.2333, 0.3333, 0.6994]], "relaxed_in": "r²SCAN+rVV10", "before_relaxation": {"source": "a calculated one from the Alexandria database", "space_group": "C2/m", "cell": {"a": 7.004, "b": 12.136, "c": 8.148, "beta": 106.62}, "sites": [["Tl", "2a", 0, 0, 0], ["Tl", "4g", 0, 0.3336, 0], ["Mg", "4h", 0, 0.1667, 0.5], ["Pa", "2d", 0, 0.5, 0.5], ["Se", "4i", 0.2343, 0, 0.6994], ["Se", "8j", 0.2324, 0.334, 0.6981]]}}, "values": {"formation_energy_eV_per_atom": -1.142, "energy_above_hull_meV_per_atom": 0, "cohesive_energy_eV_per_atom": 3.96, "band_gap_eV": 1.32, "gap_is_direct": false, "least_direct_gap_eV": 1.38, "density_g_per_cm3": 7.08, "volume_Å3_per_atom": 26.7, "magnetic_order": "none", "formation_energy_with_spin_orbit_eV_per_atom": -1.113, "band_gap_with_spin_orbit_eV": 1.17, "least_direct_gap_with_spin_orbit_eV": 1.18, "dimensions_of_bonding": 3, "is_polar": false, "nearest_neighbours_Å": {"Mg–Se": 2.77, "Pa–Se": 2.78, "Tl–Se": 3.27}, "neighbours": {"Tl1": "6 Se at 3.27 Å [TlSe₆ octahedron, angles 75 to 105°]", "Tl2": "6 Se at 3.27 Å [TlSe₆ octahedron, angles 75 to 105°]", "Mg": "6 Se (4 at 2.77 and 2 at 2.78 Å) [MgSe₆ octahedron]", "Pa": "6 Se at 2.78 Å [PaSe₆ octahedron]", "Se1": "2 Mg at 2.78 Å, 1 Pa at 2.78 Å and 3 Tl at 3.27 Å", "Se2": "2 Mg at 2.77 Å, 1 Pa at 2.78 Å and 3 Tl at 3.27 Å"}, "shortest_distances_of_other_pairs_Å": {"Mg–Mg": 3.99, "Tl–Tl": 3.99, "Mg–Pa": 3.99}, "lowest_mixture_of_other_formulas": [{"formula": "Tl3PaSe4", "space_group": "Cmmm", "share_of_atoms": 0.667, "formation_energy_eV_per_atom": -0.936, "structure_is_from": "Alexandria"}, {"formula": "MgSe", "space_group": "Fm-3m", "share_of_atoms": 0.333, "formation_energy_eV_per_atom": -1.473, "structure_is_from": "the Materials Project"}], "energy_above_that_mixture_meV_per_atom": -27}, "notes_on_the_results": {"notes": ["Through its 6 Se, each Tl shares edges with 6 Tl, 4 Mg and 2 Pa, and corners with 4 Mg and 2 Pa. Through its 6 Se, Mg shares edges with 6 Tl, 3 Mg and 3 Pa, and corners with 6 Tl. Through its 6 Se, Pa shares edges with 6 Tl and 6 Mg, and corners with 6 Tl.", "The formation energy is relative to hcp Tl, hcp Mg, tetragonal Pa and trigonal Se.", "No moments survive from a start with parallel spins.", "The band gap is indirect, from the zone-boundary point k = (0, 0, 0.5) to the zone-boundary point k = (0, 1, 0). The least direct gap lies at the zone-boundary point k = (0, 0, 0.5). Here k is in the reciprocal axes of the conventional cell."]}, "run_times": {"relaxation_and_ground_state": ["The learned potential PET-MAD, first guess at the structure, which DFT may not use (12 atoms): 15 s on 4 vCPUs (AMD EPYC).", "r²SCAN+rVV10 single point, 2 runs (12 atoms): 14 s (3×3×3 k-mesh) and 27 s (30 k-points, spin-polarised) on 4 vCPUs (Intel Xeon).", "r²SCAN+rVV10 relaxation, 2 runs (12 atoms): 9 s (30 k-points, 6 steps) and 14 s (120 k-points, 2 steps) on 16 vCPUs (AMD EPYC).", "r²SCAN+rVV10 single point with band energies, 2 runs (12 atoms, 30 k-points): 11 s (bands at 77 k-points) and 15 s (bands at 45 k-points) on 16 vCPUs (Intel Xeon).", "r²SCAN+rVV10+SOC single point with band energies, 2 runs (12 atoms, 3×3×3 k-mesh): 8 s (bands at 11 k-points) and 13 s (with a search for the band edges over many further k-points) on 16 vCPUs.", "Together these used 22 vCPU-minutes."]}}